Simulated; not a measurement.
{"formula": "Hf4Co2In4Sn", "space_group": "P2/m", "property": "magnetocrystalline anisotropy and orbital moments", "method": {"name": "r²SCAN with spin–orbit coupling, in the projected form, by second variation, summed by tetrahedra", "program": "dft", "known_error": "On 20 ferromagnetic metals in our tests, given their measured structures and orders, it had the measured easy direction for 16 and the anisotropy constant within a factor of two for 10, but another order can reverse its sign. r²SCAN has no unique form for spins that can tilt. On 60 random magnets with small cells, in the DFT code but with smearing, older PAW data and coarser k-meshes, the spin–orbit part in its multicollinear form, which we trust less, differed from the projected form's by a median of 21%, and had the other sign for 6. In the projected form, second variation came within 10% of self-consistent runs for 56 of the 58 of those that had both."}, "notes": ["In the calculated order, spins are opposed in all of the Co–Co pairs at 2.62 Å and in none at 3.22 Å. The real crystal's pattern can be another.", "With so heavy an element, second variation can be a third off a self-consistent result.", "The anisotropy is for 0 K, and includes the dipolar energy. We haven't tested the orbital moments against measurements.", "The remaining notes are on the crystal's structure and ground state.", "r²SCAN puts the magnetic metals Cr, Fe and Co too low in energy beside many of their compounds, so one that has been made can seem unstable, most of all where that element is among its competing phases.", "r²SCAN can give a metal moments that are too large, or that the real one lacks, and can choose the wrong order."], "values": {"anisotropy_constant_MJ_per_m3": 0.033, "anisotropy_energy_meV_per_magnetic_atom": 0.022, "easy_axis": "[0.72 0 1]", "hard_axis": "b", "direction_is_clear_of_the_k_point_error": false, "orbital_moments_μB": {"spins along [0.72 0 1]": {"Co": 0.065}, "spins along [1 0 −0.43]": {"Co": 0.06}}}, "structure": {"cell": {"a": 7.439, "b": 3.221, "c": 9.156, "beta": 95.12}, "sites": [["Hf", "2m", 0.3099, 0, 0.1527], ["Hf", "2m", 0.3008, 0, 0.5607], ["Co", "2n", 0.423, 0.5, 0.3658], ["In", "2n", 0.0379, 0.5, 0.3351], ["In", "2n", 0.3465, 0.5, 0.856], ["Sn", "1b", 0, 0.5, 0]], "relaxed_in": "r²SCAN", "starting_structure": "a calculated one, made by putting other elements into a structure from the Materials Project or the Crystallography Open Database and relaxing it with the learned potential PET-OMat"}, "ground_state": {"method": "r²SCAN", "program": "dft", "energy_above_hull_meV_per_atom": 15, "magnetic_order": "antiferromagnetic"}, "notes_on_the_results": {"notes": ["Spin–orbit coupling is added to the collinear state by second variation. In r²SCAN the spin moments within atomic spheres are Co ±1.08 μB.", "The easiest direction comes out as [0.72 0 1]. Spins along [1 0 −0.43] cost 0.022 meV per magnetic atom more, and along b, the hardest, 0.415. The barrier between the first two is K = 0.033 MJ/m³, to within about 0.087 from the k-points and how they are summed. K is too near its error, so which direction is easier isn't settled.", "In meV per magnetic atom, the energy along [1 0 −0.43] less that along [0.72 0 1] is made of +0.079 from spin–orbit coupling in second variation with smearing, −0.052 from removing the smearing and −0.005 from the dipolar fields between the atoms (without a sample's shape). Half the change in each element's spin–orbit energy is Hf +0.043, Co +0.028, In +0.020, Sn −0.002. That splits what two elements cause together equally between them, and would add up to the first part if second order were exact. The shares leave out what removing the smearing adds, so they are at best a rough guide to which element causes the anisotropy.", "Orbital moments are means over a site's atoms, projected on orthogonalised (Löwdin) atomic orbitals, in second variation, and positive where parallel to the atom's spin.", "The dipolar part is summed over the spin density of the run without spin–orbit coupling. It leaves out each atom's field on itself, taking an atom to be all the points that lie nearest to it.", "In its projected form, r²SCAN sees the spin density only along the direction that is being tested, so a tilt of the spins away from that direction has no exchange field.", "The finest k-mesh has 4,860 points. The directions' energies are summed on it by tetrahedra, which have no smearing but converge more slowly with the k-mesh. The density, the spin and orbital moments and the elements' shares have a Gaussian smearing of 0.1 eV. The PAW data and the cutoff, of 561 eV, are the defaults of the DFT code."]}, "run_times": {"this_property": ["r²SCAN single point (11 atoms, 180 k-points, spin-polarised): 75 s on 8 vCPUs (Intel Xeon).", "NumPy and SciPy, dipolar sum over the spin density: 6 s on 8 vCPUs (Intel Xeon).", "r²SCAN single point with force-theorem magnetic anisotropy, continued from the converged state, 2 runs (11 atoms, 180 k-points, spin-polarised): 9.9 min (1,440-point k-mesh for the non-self-consistent bands) and 27 min (4,860-point k-mesh for the non-self-consistent bands) on 8 vCPUs (Intel Xeon).", "Together these used 5.1 vCPU-hours."]}}